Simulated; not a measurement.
{"formula": "La2NSeF", "space_group": "C2/m", "property": "elastic stiffness", "method": {"name": "r²SCAN, from the stresses under strains of about 1% with the atoms relaxed, at 0 K", "program": "dft", "known_error": "In our tests of r²SCAN on semiconductors and insulators without moments, the bulk modulus was typically 6% from the measured one (167 crystals), and the shear modulus 4%, mostly too high (57)."}, "notes": ["The constants are the independent ones, in Voigt's notation, with x along a and y in the plane of a and b.", "The first three moduli are a polycrystal's, as Hill's means of Reuss's and Voigt's bounds, and they give the sound speeds and the Debye temperature. The hydrostatic bulk modulus is a single crystal's, in the limit of zero pressure. The minimum conductivity is Cahill's estimate of what vibrations alone would carry in the same solid fully disordered, at high temperature, and isn't the crystal's.", "An elastically stable crystal can still have unstable vibrations.", "The remaining notes are on the crystal's structure and ground state.", "The gap in r²SCAN is typically 20 to 30% too narrow, by our tests."], "structure": {"cell": {"a": 13.559, "b": 4.073, "c": 9.865, "beta": 125.72}, "sites": [["La", "4i", 0.0628, 0, 0.3286], ["La", "4i", 0.3414, 0, 0.9184], ["N", "4i", 0.4609, 0, 0.8178], ["Se", "4i", 0.3163, 0, 0.3645], ["F", "4i", 0.1541, 0, 0.9294]], "relaxed_in": "r²SCAN", "starting_structure": "a calculated one from the Alexandria database"}, "values": {"bulk_modulus_GPa": 63.3, "shear_modulus_GPa": 30.3, "young_modulus_GPa": 78.3, "poisson_ratio": 0.29, "elastically_stable": true, "elastic_constants_GPa": {"C11": 90.9, "C12": 23.1, "C13": 38.1, "C22": 137, "C23": 58.5, "C33": 135, "C44": 48.3, "C55": 28.0, "C66": 12.9, "C15": 10.1, "C25": 5.0, "C35": 5.6, "C46": 1.6}, "density_g_per_cm3": 5.85, "hydrostatic_bulk_modulus_GPa": 59.7, "bulk_modulus_bounds_GPa": [59.7, 66.9], "shear_modulus_bounds_GPa": [26.5, 34.0], "universal_anisotropy_index": 1.5, "bulk_over_shear_modulus": 2.09, "young_moduli_along_x_y_z_GPa": [77.2, 111, 101], "linear_compressibilities_along_x_y_z_per_TPa": [9.08, 4.66, 3.02], "longitudinal_sound_speed_km_per_s": 4.21, "transverse_sound_speed_km_per_s": 2.27, "mean_sound_speed_km_per_s": 2.54, "debye_temperature_K": 269, "minimum_lattice_thermal_conductivity_W_per_m_K": 0.62}, "ground_state": {"method": "r²SCAN", "program": "dft", "energy_above_hull_meV_per_atom": 16, "magnetic_order": "none"}, "run_times": {"this_property": ["r²SCAN relaxation in a fixed cell for the elastic constants, 9 runs (10 atoms, 108 k-points): from 11 s (4 steps) to 26 s (5 steps) on 16 vCPUs, summing to 2.5 min."]}}